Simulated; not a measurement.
{"formula": "Ta9VO25", "space_group": "I-4", "property": "point defect", "of": {"defect": "Si on V's site"}, "method": {"name": "r²SCAN supercell at one k-point, searched from several starting structures in PBEsol, relaxed in VASP, given its energies by single points in our DFT code, corrected for its size, and set against HSE06's band edges", "program": "VASP 6.6.1 for the supercells' structures, with our DFT code for their energies, our DFT code for the band edges and the permittivity, and pydefect 0.10.1 for the correction", "known_error": "Twenty-four acceptors' levels were 0.26 eV from measured ones on average, and mostly too deep, and localised holes were up to 0.8 eV too deep; formation energies were 0.5 eV off for Schottky and Frenkel pairs, nearly all in halides, and a like calculation of neutral oxygen vacancies was 0.8 eV off. All those tests but the oxygen vacancies' had VASP's energies for the supercells, and not our DFT code's. The cells weren't relaxed again in our DFT code, which would usually change the energies only slightly. A capture's relaxation and emission peak are more sensitive to that."}, "notes": ["Charges from +1 to −1 were calculated, in a supercell of 105 atoms whose images lie 11.5 Å apart. There, at one mean-value k-point, away from Γ, VASP relaxed seven defect structures with PBEsol, and then, with r²SCAN, the best at each charge that the defect held. A relaxation stops, often at its first step in the second functional, once it is predicted to gain under 4 meV more in the first or 8 meV in the second, and that gain is counted. One that runs out of steps may have up to 50 meV left. The size correction (after Kumagai and Oba) uses a static permittivity of 35 to 55 by axis.", "Only the nearest neighbours are listed, so longer bonds may be left out. In such a compound of Ta and V, HSE06's gap may be too wide as well as too narrow, and the levels' depths err with it. The edges' error also passes into the formation energies of charged states, and of those with a shallow or localised carrier.", "The remaining notes are on the crystal's structure and ground state.", "In our tests on thirteen oxides of pentavalent V, the gap in r²SCAN was from 13% narrower than the measured one to 30% wider, and more often wider."], "caution": "Some of these results are doubtful; see the notes after them.", "structure": {"cell": {"a": 15.734, "c": 3.828}, "sites": [["Ta", "2a", 0, 0, 0], ["Ta", "8g", 0.1033, 0.2201, 0.9984], ["Ta", "8g", 0.1184, 0.6764, 0.997], ["V", "2c", 0, 0.5, 0.25], ["O", "2b", 0, 0, 0.5], ["O", "8g", 0.0114, 0.7211, 0.9954], ["O", "8g", 0.052, 0.1157, 0], ["O", "8g", 0.0563, 0.4275, 0.4885], ["O", "8g", 0.1128, 0.2524, 0.4975], ["O", "8g", 0.1475, 0.6585, 0.5024], ["O", "8g", 0.1767, 0.7833, 0.0066]], "relaxed_in": "r²SCAN", "starting_structure": "a calculated one from the Materials Project"}, "values": {"host_band_gap_eV": 4.05, "stable_charges": [0, -1], "further_charges_may_be_stable": true, "transition_levels": [{"charges": "0/-1", "above_valence_band_eV": 0.97, "below_conduction_band_eV": 3.08, "kind": "hole localised at the defect"}], "formation_energy_with_fermi_level_at_valence_band_top_eV": {"+1": null, "0": 1.4, "-1": 2.37}, "formation_energy_with_fermi_level_in_mid_gap_eV": 0.35, "growth_for_these_energies": {"favours_the_defect": "most", "chemical_potentials_from_elements_at_0_K_eV": {"Si": -6.86, "V": -6.69}, "in_equilibrium_with": ["O₂ gas at 1000 K and 1 bar", "solid Ta₂O₅ (structure by analogy)", "solid SiO₂ from the Materials Project"]}, "unpaired_electrons": {"0": 1, "-1": 0}, "capture_of_a_carrier": {"charge_before": 0, "captures": "electron", "zero_phonon_line_eV": 3.08, "relaxation_energy_eV": 1.41, "mean_phonon_energy_meV": 63, "huang_rhys_factor": 22.3, "classical_barrier_to_nonradiative_capture_eV": 0.5, "emission_peak_if_radiative_eV": 1.67, "emission_width_at_300_K_eV": 0.76}}, "ground_state": {"method": "r²SCAN", "program": "our DFT code", "energy_above_hull_meV_per_atom": 0, "magnetic_order": "none"}, "notes_on_the_results": {"notes": ["Aligned by the mean electrostatic potential, HSE06's valence-band top lies 0.70 eV below r²SCAN's, and its conduction-band bottom 0.35 eV above r²SCAN's, whose gap is 3.00 eV with the supercell's settings. These values leave out spin–orbit coupling, which hardly changes the ground state's gap. Unless it is said below, a deep level stays put while those edges move, so its depth changes by that edge's shift.", "The formation energies and levels are from single points in our DFT code with r²SCAN, at the same k-point, on the structures that VASP relaxed: the perfect cell's and the defect's at charges of +1, 0 and −1, and also as the trapped hole distorts it. The elements' energies are our DFT code's too, as the chemical potentials are. The structures, the spins, the orbitals that decide which states count and the relaxation that follows a capture are VASP's. So are r²SCAN's own gap and band edges above, and the energy by which the perfect crystal traps a carrier, which therefore compares only roughly with the energies here.", "At the level (0/−1) the hole is localised on a single O (one with 1 Si and 1 Ta neighbours). Its energy is taken from the orbital that it empties, in the distorted cell with that orbital filled, since r²SCAN would spread it out, and moves with the valence-band top from r²SCAN to HSE06. It isn't known whether the defect can turn positive, since no starting structure put a second hole into the first one's distortion.", "At a charge of −1, it has 4 O at 1.64 Å, where V had 4 O at 1.71 Å. At a charge of 0 the defect has the localised hole. 74% of its orbital is on one O, with 14% in all on two more O nearby. The first O's bond to Si, of 1.64 Å, lengthens by 0.04 Å, and its bond to Ta, of 1.94 Å, lengthens by 0.27 Å.", "At a charge of +1 it or the atoms near it can rearrange, but the best such structure that was found didn't come out stable: it has 4 O at 1.56 to 1.69 Å, where V had 4 O at 1.71 Å, and lies 0.3 Å off the site, and one O atom has moved 0.8 Å off its site.", "At a charge of 0 the defect can capture an electron from the conduction-band bottom, which frees 3.08 eV. The atoms then move, by 3.8 amu^½ Å in mass-weighted distance, and give 1.41 eV to phonons, so the emission peaks at 1.67 eV. Of that relaxation, 0.33 eV is the correction for the cell's size, mostly for the ions' polarisation beyond it. The motion and its forces are only those within the cell. By the forces that set off that motion, the phonons' mean energy is 63 meV, and so the Huang–Rhys factor is 22. That makes the band 0.70 eV wide at half its height in the cold, and 0.76 eV at 300 K. The two states' parabolas cross 0.50 eV up, which is the classical barrier to capture without light. Any error in HSE06's gap passes into these energies. Stiff modes rule the phonons' mean energy, so the Huang–Rhys factor is a lower bound. The electron is taken from its band's edge, though by this method it first traps itself in this crystal, by 0.65 eV, which would lower the zero-phonon line by as much. In our tests in GaN, this method's emission peaks were 0.15 to 0.9 eV too low.", "By this method a hole also traps itself in the perfect crystal, by 0.59 eV, so no more than the rest of its depth binds it to the defect.", "O₂ is taken as no richer than at 1000 K and 1 bar, and all else is at 0 K. With the Fermi level less than 1.68 eV below the conduction-band bottom its energy is below zero, so it would form until it had pushed the Fermi level back.", "With two or more holes, this defect may have a lower structure than the search found, since two O atoms can then bond, and not every pair was tried. So the values that this is likeliest to change aren't given, and the others are for the structures that were found."]}, "run_times": {"this_property": ["Our DFT code, r²SCAN single point, 6 runs: from 26 s (35 atoms, 24 k-points) to 3.3 min (105 atoms, 1 k-point, spin-polarised) on 4 vCPUs, summing to 10 min.", "Our DFT code, HSE06 single point with band energies (35 atoms, 24 k-points, bands at 3 k-points): 5.2 min on 16 vCPUs (AMD EPYC).", "Our DFT code, r²SCAN single point with band energies (35 atoms, 40 k-points, bands at 4 k-points): 15 s on 16 vCPUs (AMD EPYC).", "Our DFT code, r²SCAN single point with band energies (35 atoms, 40 k-points, bands at 13 k-points): 52 s on 4 vCPUs (Intel Xeon).", "Our DFT code, r²SCAN DFPT Γ-point phonons, permittivity and Born charges with their ground state (35 atoms, 24 k-points, further k-points of its own for the field's response): 2.6 min on 16 vCPUs (AMD EPYC).", "Our DFT code, r²SCAN DFPT Γ-point phonons with their ground state (35 atoms, 80 k-points): 4.8 min on 16 vCPUs (AMD EPYC).", "pydefect, finite-size charge corrections, 11 runs: 2 to 6 s each on 4 vCPUs, summing to 33 s.", "Its runs, timed or not, include those on the perfect crystal, and any on an element, but not those behind its hull of competing phases."]}}